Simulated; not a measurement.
{"formula": "YCuGa", "space_group": "P-6m2", "property": "electric field gradients and quadrupole couplings", "method": {"name": "r²SCAN", "program": "dft", "known_error": "In our tests on 74 crystals, 83 quadrupole couplings of various elements lay typically 10% from the measured ones, and within 25% four times in five, though small ones can be far off."}, "notes": ["The gradients are for atoms at rest. Vzz is the tensor's principal value of largest size. A coupling is the size of eQVzz/h, for the isotope's tabulated quadrupole moment Q (Stone, IAEA, INDC(NDS)-0833, 2021)."], "caution": "Some of these results are doubtful; see the notes after them.", "values": {"sites": {"Y": {"Vzz_1e21_V_per_m2": -2.33, "asymmetry": 0.0}, "Cu": {"Vzz_1e21_V_per_m2": 7.68, "asymmetry": 0.0, "Vzz_axis": "along c", "isotope": "63Cu", "quadrupole_coupling_size_MHz": 40.9, "highest_NQR_line_MHz": 20.4}, "Ga": {"Vzz_1e21_V_per_m2": 11.0, "asymmetry": 0.0, "isotope": "69Ga", "quadrupole_coupling_size_MHz": 45.5, "highest_NQR_line_MHz": 22.7}}}, "structure": {"cell": {"a": 4.319, "c": 3.558}, "sites": [["Y", "1a", 0, 0, 0], ["Cu", "1d", "1/3", "2/3", 0.5], ["Ga", "1f", "2/3", "1/3", 0.5]], "relaxed_in": "r²SCAN", "starting_structure": "a calculated one from the Open Quantum Materials Database"}, "ground_state": {"method": "r²SCAN", "program": "dft", "energy_above_hull_meV_per_atom": 12, "magnetic_order": "none"}, "notes_on_the_results": {"notes": ["By Löwdin's projections, Cu's d orbitals hold 9.69 electrons, and dxy + dx²−y² − (dxz + dyz)/2 − dz² is −0.04, with z along the axis of Vzz. These counts move charge from anions to cations, so they compare only between sites with like neighbours, and to about 0.03 electron. A positive imbalance makes Vzz more positive, but uneven p orbitals, which aren't counted, often outweigh it.", "At Y and Ga, a coarser mesh of k-points may change the gradient by up to a quarter, or by 0.04 × 10²¹ V/m² where it is small.", "The remaining notes are on the crystal's structure and ground state.", "The crystal's relaxation began in space group P-6m2 with 6 atoms in the primitive cell, and ended within 0.03 Å of a smaller cell in that group.", "The crystal lies 12 meV per atom above another structure of this formula, one from Alexandria in space group Pnma."]}, "run_times": {"this_property": ["r²SCAN single point with electric field gradients (3 atoms, 20,956 k-points): 16 s on 16 vCPUs (AMD EPYC).", "r²SCAN single point with electric field gradients (3 atoms, 8,303 k-points): 25 s on 4 vCPUs (AMD EPYC).", "r²SCAN single point (3 atoms, 4,864 k-points): 21 s on 4 vCPUs (AMD EPYC).", "Together these used 7.3 vCPU-minutes."]}}